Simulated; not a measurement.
{"formula": "Ag8Ga2Al", "space_group": "C2/m", "property": "orbital make-up of the electronic states", "method": {"name": "r²SCAN, with Löwdin's projections of the states", "program": "our DFT code", "known_error": "In our tests on 61 crystals, our DFT code and VASP agreed within 0.05 eV on a centre and 1 point on a share nine times in ten, but another choice of orbitals often changes a share by 10 to 60% of itself, and typically moves a centre by 0.1 eV, or by 0.3 for an early metal's d and 0.7 for a metal's p."}, "notes": ["Our DFT code projects the states on free atoms' orbitals, made orthogonal by Löwdin's method, and our own script averages over energy, so counts and shares are approximate.", "A shell's centre is the mean energy of the middle 80% of its filled states, over all its element's atoms, and its marks are the means around their 10% and 90% points. Its count includes its share of the bonds, so a formally empty shell has one too.", "Energies are from the Fermi level, and states are counted down to −12 eV, or −17 for Ga 4s, Ga 4p and Al 3p. A shell may have gaps between its marks, so its centre is a mean and needn't be a level. Weight in a distant band can pull a mark far out, and the centre too.", "Densities of states are of both spins, and are converged to about 5%, except beside narrow peaks and in dips. Those at the Fermi level are averaged over about 0.1 eV, so beside a steep edge they take in its tail.", "The rest of the states lies in shells that aren't named, such as most elements' outer s, or in no orbital, as between the atoms. Most metals' empty p shells aren't projected on, so their neighbours' counts and shares take in part of that weight."], "structure": {"cell": {"a": 14.653, "b": 4.117, "c": 6.343, "beta": 105}, "sites": [["Ag", "4i", 0.0918, 0, 0.4514], ["Ag", "4i", 0.1799, 0, 0.9188], ["Ag", "4i", 0.3603, 0, 0.8045], ["Ag", "4i", 0.454, 0, 0.2635], ["Ga", "4i", 0.2771, 0, 0.3576], ["Al", "2a", 0, 0, 0]], "relaxed_in": "r²SCAN", "starting_structure": "a calculated one from the Alexandria database"}, "values": {"filled_shells": {"Ag 4d": {"electrons_per_atom": 9.8, "centre_eV": -5.24, "lower_mark_eV": -6.5, "upper_mark_eV": -3.9}, "Ga 4s": {"electrons_per_atom": 1.4, "centre_eV": -6.38, "lower_mark_eV": -9.4, "upper_mark_eV": -1.3}, "Ga 4p": {"electrons_per_atom": 2.5, "centre_eV": -3.54, "lower_mark_eV": -7.3, "upper_mark_eV": -0.5}, "Al 3p": {"electrons_per_atom": 2.6, "centre_eV": -3.55, "lower_mark_eV": -6.7, "upper_mark_eV": -0.5}}, "states_at_the_fermi_level_per_eV_per_atom": 0.27, "mean_states_per_eV_per_atom_in_ranges_from_the_fermi_level": {"−1.5 to 0 eV": 0.28, "−0.3 to 0 eV": 0.26, "0 to 0.3 eV": 0.28, "0 to 1.5 eV": 0.27}, "shares_at_the_fermi_level_percent": {"Ga 4p": 31, "Al 3p": 18, "Ag 4d": 14, "Ga 4s": 6, "the rest": 31}, "states_at_the_fermi_level_per_eV_per_atom_of_its_element": {"Ag 4d": 0.052, "Ga 4s": 0.087, "Ga 4p": 0.46, "Al 3p": 0.54}}, "ground_state": {"method": "r²SCAN", "program": "our DFT code", "energy_above_hull_meV_per_atom": 34, "magnetic_order": "none"}, "notes_on_the_results": {"notes": ["Within 1.5 eV of the Fermi level the density of states, per eV and atom and averaged over about 0.1 eV, is highest (0.30) at −1.15 eV. Within 1.5 eV of the Fermi level it is lowest (0.24) at +0.60 eV."]}, "run_times": {"this_property": ["Our DFT code, r²SCAN single point with density of states (11 atoms, 486 k-points, 3,179-point k-mesh for the density of states): 1.7 min on 16 vCPUs (Intel Xeon)."]}}